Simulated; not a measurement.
{"formula": "Rh6InGa5", "space_group": "Cmmm", "property": "Bader charges", "method": {"name": "r²SCAN, with Bader's analysis of the density", "program": "our DFT code", "known_error": "In our tests on over 100 crystals, our DFT code's and VASP's mean charges of an element differed by 0.01 e in the median, and by about 0.3 e at most, in perchlorates, where our DFT code's match a calculation with all the electrons."}, "notes": ["A Bader charge is not an oxidation state: in a salt it's usually smaller, and in an alloy it also counts how the atoms share the space.", "Our own script averages the atoms' charges, and gives any maximum of the density on a bond between two like atoms of a non-metal or metalloid to those atoms.", "Electrons between the atoms, as in an electride, count as an atom's unless the density has a maximum there."], "structure": {"cell": {"a": 4.299, "b": 12.904, "c": 6.077}, "sites": [["Rh", "4k", 0, 0, 0.2616], ["Rh", "8n", 0, 0.3287, 0.2544], ["In", "2b", 0.5, 0, 0], ["Ga", "2c", 0.5, 0, 0.5], ["Ga", "4i", 0, 0.1669, 0], ["Ga", "4j", 0, 0.166, 0.5]], "relaxed_in": "r²SCAN", "starting_structure": "a calculated one from the Alexandria database"}, "values": {"mean_charges_e": {"Rh": -0.67, "In": 0.77, "Ga": 0.65}, "mean_basin_volumes_Å3": {"Rh": 16.6, "In": 13.4, "Ga": 11.1}}, "ground_state": {"method": "r²SCAN", "program": "our DFT code", "energy_above_hull_meV_per_atom": 34, "magnetic_order": "none"}, "run_times": {"this_property": ["Our DFT code, r²SCAN single point with Bader charges (12 atoms, 540 k-points): 15 s on 16 vCPUs (AMD EPYC)."]}}